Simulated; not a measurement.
{"formula": "Ba2TbRuO6", "space_group": "Fm-3m", "property": "band gap", "method": {"name": "HSE06, without phonons or spin–orbit coupling", "program": "our DFT code", "known_error": "In our one test on a magnet of a 4d or 5d metal HSE06's gap was about 2 eV wider than the measured one, and in 44 magnetic insulators of 3d metals it missed by 0.7 eV on average."}, "notes": ["Whether the gap is direct is judged in the zone of the magnetic cell, which is twice as large as the crystal's primitive cell and folds its bands.", "Real 4f levels can lie within the gap, and absorb light below it.", "The remaining notes are on the crystal's structure and ground state.", "Tb is calculated as trivalent, with its 4f electrons held in the core, so their moment and levels are left out. Its PAW file is pslibrary's, regenerated with an added f projector that was set by agreement with VASP.", "r²SCAN can choose the wrong magnetic order, or give one to a crystal that really has none."], "caution": "The crystal's structure or ground state is in some doubt; see the notes after the results.", "structure": {"cell": {"a": 8.376}, "sites": [["Ba", "8c", 0.25, 0.25, 0.25], ["Tb", "4a", 0, 0, 0], ["Ru", "4b", 0.5, 0.5, 0.5], ["O", "24e", 0.2665, 0, 0]], "relaxed_in": "r²SCAN", "starting_structure": "a calculated one from the Alexandria database"}, "values": {"band_gap_eV": 2.21, "gap_type": "indirect", "least_direct_gap_eV": 2.38}, "ground_state": {"method": "r²SCAN", "program": "our DFT code", "energy_above_hull_meV_per_atom": 0, "band_gap_eV": 0.94, "magnetic_order_without_4f_moments": "antiferromagnetic"}, "notes_on_the_results": {"notes": ["The remaining notes are on the crystal's structure and ground state.", "Tb's filled 4f level can really lie above the anions' bands, and narrow the gap greatly. Tb₂O₃'s measured optical gap is 3.8 eV (quoted by Gillen et al., arXiv:1208.0503), while in our test HSE06 gave 5.1 with Tb's 4f shell frozen.", "The ground state leaves out spin–orbit coupling, which is strong on Ru, and can change or remove the moments, and with them the order and any gap."]}, "run_times": {"this_property": ["Our DFT code, HSE06 single point (20 atoms, 32 k-points, spin-polarised): 1.9 min on 16 vCPUs (Intel Xeon)."]}}